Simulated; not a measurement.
{"formula": "C10H18N8O14U", "space_group": "P-1", "property": "spin–orbit splittings at the band edges", "method": {"name": "r²SCAN with spin–orbit coupling", "program": "dft", "known_error": "In our tests on 11 semiconductors with no atom heavier than tellurium, r²SCAN's split-off energies were typically 5% under the measured ones (in Carrier and Wei, arXiv:cond-mat/0403409), while its gaps are usually too narrow, and its spin splittings have had only one test against measurement (Sakano et al., arXiv:1205.3005)."}, "notes": ["The bands, and so the gap, were made self-consistent with spin–orbit coupling, with no atom moved.", "The crystal has an inversion, which with time reversal keeps every level twofold, so no band's spins are split.", "Coordinates of k are in the reciprocal axes of the conventional cell.", "The remaining notes are on the crystal's structure and ground state.", "In a crystal of molecules, the gap in r²SCAN+rVV10 was typically 35 to 45% narrower than by G₀W₀ in our tests.", "With spin–orbit coupling a gap in r²SCAN+rVV10 is usually too narrow, so it needn't be nearer the real one than the gap without."], "structure": {"cell": {"a": 7.981, "b": 8.262, "c": 8.458, "alpha": 91.32, "beta": 98.99, "gamma": 111.52}, "sites": [["U", "1a", 0, 0, 0], ["C", "2i", 0.027, 0.5907, 0.3], ["C", "2i", 0.0428, 0.2536, 0.5255], ["C", "2i", 0.2013, 0.3592, 0.6212], ["C", "2i", 0.2793, 0.5788, 0.8602], ["C", "2i", 0.2921, 0.812, 0.477], ["O", "2i", 0.0906, 0.8951, 0.1508], ["O", "2i", 0.1325, 0.2806, 0.1563], ["O", "2i", 0.2011, 0.9391, 0.826], ["O", "2i", 0.3203, 0.1855, 0.9679], ["O", "2i", 0.3497, 0.2445, 0.3265], ["O", "2i", 0.3693, 0.5041, 0.2663], ["O", "2i", 0.4913, 0.0956, 0.8396], ["N", "2i", 0.0972, 0.7116, 0.4243], ["N", "2i", 0.1538, 0.4551, 0.729], ["N", "2i", 0.2896, 0.3436, 0.2528], ["N", "2i", 0.3447, 0.075, 0.8762], ["H", "2i", 0.0174, 0.1597, 0.4255], ["H", "2i", 0.1051, 0.5416, 0.2327], ["H", "2i", 0.2031, 0.6382, 0.921], ["H", "2i", 0.3171, 0.8499, 0.605], ["H", "2i", 0.3425, 0.3783, 0.6215], ["H", "2i", 0.3407, 0.5097, 0.9441], ["H", "2i", 0.3311, 0.9274, 0.41], ["H", "2i", 0.3682, 0.7317, 0.4528], ["H", "2i", 0.3857, 0.6796, 0.8124]], "relaxed_in": "r²SCAN+rVV10", "starting_structure": "a measured one from the Crystallography Open Database"}, "values": {"r²SCAN_gap_without_the_coupling_eV": 2.22, "r²SCAN_gap_with_the_coupling_eV": 2.02, "valence_top_at": "zone-boundary point k = (0, 0.5, 0)", "conduction_bottom_at": "zone-boundary point k = (−0.5, 0.5, 0.5)", "valence_spin_splitting_meV": 0, "valence_spin_splitting_coefficient_α_eV_Å": 0, "conduction_spin_splitting_meV": 0, "conduction_spin_splitting_coefficient_α_eV_Å": 0}, "ground_state": {"method": "r²SCAN+rVV10", "program": "dft", "energy_above_hull_meV_per_atom": 487, "magnetic_order": "none"}, "notes_on_the_results": {"notes": ["Without the coupling, the valence edge at the zone-boundary point k = (0, 0.5, 0) has three levels within 162 meV. With it, the second pair of levels there lies 130 meV lower than the first, and the third 177 meV lower. The closest fit to one threefold level has a split-off energy of 46 meV. That doesn't count as a value, since unrelated levels can fit so small an energy by chance.", "Without the coupling, the conduction edge at the zone-boundary point k = (−0.5, 0.5, 0.5) has three levels within 51 meV. With it, the second pair of levels there lies 59 meV higher than the first, and the third 751 meV higher. The closest fit to one threefold level has a split-off energy of 404 meV. That doesn't count as a value, since they may be unrelated f levels of U."]}, "run_times": {"this_property": ["r²SCAN single point, 2 runs (51 atoms): 6 s (3×3×3 k-mesh) and 18 s (96 k-points) on 16 vCPUs (AMD EPYC).", "r²SCAN single point with band energies, 2 runs (51 atoms, 3×3×3 k-mesh): 28 s (bands at 107 k-points) and 34 s (bands at 52 k-points) on 16 vCPUs.", "r²SCAN+SOC single point with band energies (51 atoms, 3×3×3 k-mesh, with a search for the band edges over many further k-points): 21 s on 16 vCPUs (AMD EPYC).", "Together these used 29 vCPU-minutes."]}}